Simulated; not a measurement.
{"formula": "Zn3CrN4", "space_group": "Pmn2_1", "property": "phonon spectrum", "method": {"name": "harmonic phonons by finite displacements in r²SCAN", "program": "The DFT code for the forces and phonopy 4.13 for the interpolation, with our own scripts for the force constants and sums", "known_error": "In our tests of r²SCAN on insulators without moments, the highest optical frequency at Γ, without any longitudinal shift, was typically 1.3% from the measured one (91 crystals) and the entropy at 298 K 1.2% (62), with nine in ten within about 6 and 4%, but one soft polar mode was 30% too low."}, "notes": ["The force constants are from frozen waves at 8 distinct wavevectors, on a superlattice that is at least 10 Å across.", "The LO–TO splitting is from Born charges and ε∞ found by perturbation theory with r²SCAN.", "The optical frequencies at Γ are without the shift of the longitudinal modes.", "The sums over the modes are given whether or not the crystal survives to each temperature, and leave out anharmonicity and thermal expansion.", "An instability between the calculated wavevectors could be missed, as could a weak one to a uniform strain.", "The Debye temperature is that of a Debye spectrum with the same mean frequency, and can lie far from the usual one, which rests on the sound waves.", "The dispersion's lines are in the reciprocal axes of the conventional cell, and run from Γ up to the wave that doubles the primitive cell. A point with * is interpolated, which is least sure for the lowest branches, and can make a real mode imaginary. At ζ = 0 the longitudinal modes have their shift for that direction.", "Wavevectors q are in the reciprocal axes of the conventional cell.", "The remaining notes are on the crystal's structure and ground state.", "The gap in r²SCAN is typically 20 to 30% too narrow, by our tests."], "values": {"has_imaginary_modes": false, "highest_frequency_cm-1": 864, "optical_frequencies_at_gamma_cm-1": [108, 116, 121, 138, 139, 140, 160, 160, 172, 175, 178, 179, 182, 194, 216, 259, 265, 266, 288, 293, 294, 421, 428, 445, 446, 459, 485, 490, 493, 496, 513, 523, 525, 540, 543, 553, 556, 685, 722, 737, 747, 764, 778, 833, 840], "highest_longitudinal_frequency_at_gamma_cm-1": 864, "frequencies_at_zone_boundary_cm-1": {"q = (0, 1/2, 0)": [74, 89, 91, 100, 122, 124, 131, 138, 143, 146, 154, 161, 177, 178, 181, 193, 198, 202, 271, 272, 279, 287, 289, 296, 421, 424, 438, 448, 451, 471, 490, 498, 515, 526, 528, 532, 541, 542, 548, 551, 697, 737, 740, 741, 772, 834, 836, 849], "q = (1/2, 0, 0)": [84, 84, 89, 89, 132, 132, 150, 150, 153, 153, 156, 156, 178, 178, 183, 183, 201, 201, 272, 272, 275, 275, 289, 289, 430, 430, 448, 448, 467, 467, 497, 497, 511, 511, 521, 521, 541, 541, 551, 551, 713, 713, 754, 754, 810, 810, 835, 835], "q = (0, 0, 1/2)": [88, 88, 88, 88, 122, 122, 130, 130, 142, 142, 157, 157, 178, 178, 180, 180, 209, 209, 283, 283, 284, 284, 297, 297, 427, 427, 436, 436, 456, 456, 498, 498, 514, 514, 515, 515, 549, 549, 555, 555, 722, 722, 748, 748, 819, 819, 850, 850], "q = (1/2, 1/2, 0)": [109, 109, 112, 112, 120, 120, 121, 121, 156, 156, 158, 158, 181, 181, 194, 194, 211, 211, 269, 269, 275, 275, 284, 284, 417, 417, 447, 447, 470, 470, 498, 498, 510, 510, 528, 528, 541, 541, 549, 549, 714, 714, 743, 743, 817, 817, 836, 836], "q = (1/2, 0, 1/2)": [110, 110, 114, 114, 123, 123, 132, 132, 137, 137, 156, 156, 178, 178, 189, 189, 220, 220, 275, 275, 285, 285, 287, 287, 424, 424, 440, 440, 455, 455, 498, 498, 510, 510, 531, 531, 540, 540, 556, 556, 726, 726, 748, 748, 818, 818, 848, 848], "q = (0, 1/2, 1/2)": [111, 111, 115, 115, 126, 126, 128, 128, 130, 130, 158, 158, 164, 164, 171, 171, 227, 227, 284, 284, 288, 288, 293, 293, 431, 431, 432, 432, 451, 451, 497, 497, 505, 505, 519, 519, 542, 542, 566, 566, 722, 722, 768, 768, 816, 816, 847, 847], "q = (1/2, 1/2, 1/2)": [121, 121, 124, 124, 129, 129, 133, 133, 136, 136, 161, 161, 167, 167, 173, 173, 238, 238, 278, 278, 285, 285, 289, 289, 427, 427, 438, 438, 454, 454, 505, 505, 511, 511, 522, 522, 529, 529, 540, 540, 765, 765, 772, 772, 794, 794, 845, 845]}, "dispersion_cm-1": {"(ζ, 0, 0)": {"ζ = 0": [0, 0, 0, 108, 116, 121, 138, 139, 140, 160, 161, 172, 175, 178, 179, 182, 194, 216, 259, 266, 288, 293, 294, 308, 421, 428, 445, 446, 459, 485, 493, 494, 496, 513, 523, 525, 540, 543, 553, 556, 722, 737, 747, 764, 778, 814, 833, 840], "ζ = 1/4*": [44, 45, 86, 112, 117, 126, 129, 142, 146, 157, 166, 168, 174, 176, 183, 187, 192, 211, 263, 267, 283, 287, 290, 301, 427, 429, 440, 456, 459, 476, 492, 497, 505, 513, 521, 523, 539, 544, 552, 554, 718, 725, 741, 767, 791, 814, 833, 839], "ζ = 1/2": [84, 84, 89, 89, 132, 132, 150, 150, 153, 153, 156, 156, 178, 178, 183, 183, 201, 201, 272, 272, 275, 275, 289, 289, 430, 430, 448, 448, 467, 467, 497, 497, 511, 511, 521, 521, 541, 541, 551, 551, 713, 713, 754, 754, 810, 810, 835, 835]}, "(0, ζ, 0)": {"ζ = 0": [0, 0, 0, 108, 116, 121, 138, 139, 140, 160, 160, 172, 175, 179, 179, 182, 194, 216, 259, 265, 288, 293, 293, 306, 421, 428, 445, 447, 459, 485, 490, 496, 499, 513, 523, 540, 543, 543, 553, 560, 685, 722, 737, 747, 777, 831, 840, 850], "ζ = 1/4*": [48, 50, 98, 105, 121, 126, 129, 132, 140, 153, 154, 162, 168, 170, 182, 190, 198, 218, 264, 268, 286, 291, 292, 299, 425, 429, 435, 443, 457, 479, 493, 493, 507, 523, 524, 535, 540, 542, 553, 554, 690, 732, 738, 743, 775, 831, 839, 849], "ζ = 1/2": [74, 89, 91, 100, 122, 124, 131, 138, 143, 146, 154, 161, 177, 178, 181, 193, 198, 202, 271, 272, 279, 287, 289, 296, 421, 424, 438, 448, 451, 471, 490, 498, 515, 526, 528, 532, 541, 542, 548, 551, 697, 737, 740, 741, 772, 834, 836, 849]}, "(0, 0, ζ)": {"ζ = 0": [0, 0, 0, 108, 116, 121, 138, 139, 140, 160, 160, 172, 175, 178, 179, 182, 194, 216, 265, 266, 288, 291, 294, 309, 421, 428, 445, 446, 459, 485, 490, 493, 505, 513, 523, 525, 543, 545, 553, 556, 685, 722, 747, 764, 778, 833, 834, 864], "ζ = 1/4*": [50, 51, 102, 109, 114, 121, 126, 136, 139, 151, 154, 162, 173, 178, 178, 183, 184, 227, 272, 273, 288, 290, 291, 309, 424, 426, 437, 447, 452, 469, 496, 501, 502, 517, 518, 528, 543, 546, 553, 554, 697, 731, 740, 760, 795, 831, 838, 861], "ζ = 1/2": [88, 88, 88, 88, 122, 122, 130, 130, 142, 142, 157, 157, 178, 178, 180, 180, 209, 209, 283, 283, 284, 284, 297, 297, 427, 427, 436, 436, 456, 456, 498, 498, 514, 514, 515, 515, 549, 549, 555, 555, 722, 722, 748, 748, 819, 819, 850, 850]}}, "density_of_states": {"bin_width_cm-1": 50, "percent_of_modes": [0, 3, 16, 15, 3, 12, 1, 0, 8, 7, 15, 3, 0, 0, 5, 4, 7, 0]}, "mean_frequency_cm-1": 386, "mean_frequency_by_element_cm-1": {"Zn": 175, "Cr": 400, "N": 540}, "debye_temperature_of_the_mean_frequency_K": 740, "widest_gap_cm-1": 118, "branch_groups": [{"branches": 18, "range_cm-1": [0, 238], "kinetic_energy_percent": {"Zn": 87}}, {"branches": 6, "range_cm-1": [259, 310], "kinetic_energy_percent": {"Cr": 50, "Zn": 26, "N": 23}}, {"branches": 16, "range_cm-1": [417, 567], "kinetic_energy_percent": {"N": 93}}, {"branches": 8, "range_cm-1": [685, 864], "kinetic_energy_percent": {"N": 80, "Cr": 20}}], "zero_point_energy_meV_per_atom": 71.7, "vibrational_free_energy_meV_per_atom": {"50 K": 72, "100 K": 70, "200 K": 61, "298 K": 45, "600 K": -38, "1000 K": -204}, "vibrational_entropy_J_per_K_mol_atoms": {"50 K": 1.1, "100 K": 4.7, "200 K": 12.3, "298 K": 18.8, "600 K": 33.4, "1000 K": 45.4}, "isochoric_heat_capacity_J_per_K_mol_atoms": {"50 K": 2.9, "100 K": 7.8, "200 K": 14.4, "298 K": 18.3, "600 K": 22.8, "1000 K": 24.1}, "isochoric_specific_heat_at_298_K_J_per_g_K": 0.482, "mean_on_site_force_constant_N_per_m": {"Zn": 146, "Cr": 659, "N": 268}, "rms_displacement_along_one_axis_at_298_K_Å": {"Zn": 0.078, "Cr": 0.057, "N": 0.073}, "rms_displacement_along_one_axis_at_0_K_Å": {"Zn": 0.042, "Cr": 0.034, "N": 0.052}, "rms_displacement_by_axis_at_298_K_Å": {"Zn": {"a": 0.078, "b": 0.078, "c": 0.078}, "Cr": {"a": 0.057, "b": 0.056, "c": 0.057}, "N": {"a": 0.073, "b": 0.073, "c": 0.072}}}, "structure": {"cell": {"a": 6.318, "b": 5.481, "c": 5.21}, "sites": [["Zn", "2a", 0, 0.1594, 0], ["Zn", "4b", 0.248, 0.3296, 0.4973], ["Cr", "2a", 0, 0.8273, 0.5013], ["N", "2a", 0, 0.1265, 0.6131], ["N", "2a", 0, 0.8252, 0.1707], ["N", "4b", 0.2284, 0.6779, 0.6124]], "relaxed_in": "r²SCAN", "starting_structure": "a calculated one from the Alexandria database"}, "ground_state": {"method": "r²SCAN", "program": "dft", "energy_above_hull_meV_per_atom": 0, "magnetic_order": "none"}, "notes_on_the_results": {"notes": ["The zone's boundary is listed only where a wave doubles the cell. The softest mode there has 72% of its kinetic energy on Zn, 15% on N and 13% on Cr, and moves the atoms mostly along a. Zn moves furthest."]}, "run_times": {"this_property": ["r²SCAN single point (16 atoms, 128 k-points): 23 s on 4 vCPUs (AMD EPYC).", "r²SCAN single point, 118 runs: from 9 s (16 atoms, 128 k-points) to 35 s (32 atoms, 64 k-points) on 16 vCPUs (AMD EPYC), summing to 42 min.", "r²SCAN DFPT permittivity and Born charges with their ground state (16 atoms, 96 k-points, further k-points of its own for the field's response): 17 s on 16 vCPUs (AMD EPYC).", "phonopy, phonon spectrum and thermal properties from given force constants (16 atoms): 8 s on 4 vCPUs (Intel Xeon).", "phonopy, phonon density of states from given force constants (16 atoms): 3 s on 4 vCPUs (Intel Xeon).", "phonopy, phonon dispersion from given force constants (16 atoms): 1 s on 4 vCPUs (Intel Xeon).", "Together these used 11 vCPU-hours."]}}